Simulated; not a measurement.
{"formula": "HgGaAlSe4", "space_group": "I-4", "property": "spin–orbit splittings at the band edges", "method": {"name": "r²SCAN with spin–orbit coupling", "program": "dft", "known_error": "In our tests on 11 semiconductors with no atom heavier than tellurium, r²SCAN's split-off energies were typically 5% under the measured ones (in Carrier and Wei, arXiv:cond-mat/0403409), while its gaps are usually too narrow, and its spin splittings have had only one test against measurement (Sakano et al., arXiv:1205.3005)."}, "notes": ["The bands, and so the gap, were made self-consistent with spin–orbit coupling, with no atom moved.", "The remaining notes are on the crystal's structure and ground state.", "The gap in r²SCAN+rVV10 is typically 20 to 30% too narrow, by our tests.", "With spin–orbit coupling a gap in r²SCAN+rVV10 is usually too narrow, so it needn't be nearer the real one than the gap without."], "values": {"r²SCAN_gap_without_the_coupling_eV": 1.84, "r²SCAN_gap_with_the_coupling_eV": 1.72, "valence_top_at": "Γ", "conduction_bottom_at": "Γ", "valence_split_off_energy_eV": 0.37, "valence_spin_splitting_meV": 0, "valence_spin_splitting_coefficient_α_eV_Å": 0.06, "conduction_spin_splitting_meV": 0, "conduction_spin_splitting_coefficient_α_eV_Å": "under 0.05"}, "structure": {"cell": {"a": 5.752, "c": 10.81}, "sites": [["Hg", "2a", 0, 0, 0], ["Ga", "2c", 0, 0.5, 0.25], ["Al", "2b", 0, 0, 0.5], ["Se", "8g", 0.2229, 0.2371, 0.6386]], "relaxed_in": "r²SCAN+rVV10", "starting_structure": "a calculated one from the Open Quantum Materials Database"}, "ground_state": {"method": "r²SCAN+rVV10", "program": "dft", "energy_above_hull_meV_per_atom": 3, "magnetic_order": "none"}, "notes_on_the_results": {"notes": ["Without the coupling, the valence edge at Γ has three levels within 83 meV. With it, the second pair of levels there lies 52 meV lower than the first, and the third 399 meV lower. That fits one threefold level which the crystal field has split, with a split-off energy of 366 meV, though the levels' orbitals weren't examined.", "Without the coupling, the conduction edge isn't a threefold level that lies clear of the other bands, so it gets no split-off energy.", "Spins at the valence edge: the band's two branches lie within 1 meV of each other. Near Γ they part by 2αk, with a linear coefficient α of 0.06 eV Å across [0 0 1] and next to nothing along it. The two branches carry next to no spin.", "Spins at the conduction edge: the band's two branches lie within 1 meV of each other. Near Γ they have no splitting that is linear in k, or one with a coefficient under 0.05 eV Å. The fit gives about 0.036, which is too small to be resolved here."]}, "run_times": {"this_property": ["r²SCAN single point, 2 runs (7 atoms): 8 s (4×4×4 k-mesh) and 18 s (245 k-points) on 4 vCPUs (Intel Xeon).", "r²SCAN single point with band energies, 2 runs (7 atoms, 4×4×4 k-mesh): 6 s (bands at 18 k-points) and 18 s (bands at 62 k-points) on 4 vCPUs.", "r²SCAN+SOC single point with band energies (7 atoms, 4×4×4 k-mesh, with a search for the band edges over many further k-points): 11 s on 16 vCPUs (AMD EPYC).", "Together these used 6.3 vCPU-minutes."]}}